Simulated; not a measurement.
{"formula": "Ca5In2Ge", "space_group": "I4/mcm", "property": "relaxed structure and formation energy", "method": {"name": "r²SCAN", "program": "dft", "known_error": "On alloys and other crystals with few anions or none in our tests, it missed measured formation enthalpies by 0.05 eV per atom and volumes by 1.5% on average. Its competing phases and elements may have used any of our builds. Put on one zero, their energies agreed within 0.13 meV per atom in nine of ten, but about one magnetic run in fifty ended in another state."}, "notes": ["The hull is built from a list of measured and predicted phases of these elements, in the same method. Most of those were relaxed by a learned potential and then loosely by DFT, which in a few left the potential's cell as it was.", "The states at the Fermi level are averaged over about 0.1 eV.", "A label such as Ca1 counts that element's sites, in the structure's order.", "The formation energy is relative to fcc Ca, tetragonal In and diamond Ge.", "Our list of phases has no other structure of this formula, so none was compared."], "caution": "Some of these results are doubtful; see the notes after them.", "values": {"formation_energy_eV_per_atom": -0.478, "energy_above_hull_meV_per_atom": 116, "cohesive_energy_eV_per_atom": 2.86, "band_gap_eV": 0.0, "states_at_fermi_level_per_eV_per_atom": 0.65, "unenhanced_sommerfeld_coefficient_mJ_per_K2_per_mol_of_atoms": 1.54, "density_g_per_cm3": 3.36, "volume_Å3_per_atom": 31.02, "magnetic_order": "antiferromagnetic", "kind_of_order_is_decided_in_this_method": false, "net_moment_μB_per_formula_unit": 0.0, "dimensions_of_bonding": 3, "is_polar": false, "nearest_neighbours_Å": {"In–In": 2.81, "Ca–In": 3.21, "Ca–Ge": 3.37}, "neighbours": {"Ca1": "4 In at 3.24 Å, 2 Ge at 3.72 Å and 8 Ca at 3.73 Å", "Ca2": "3 In (1 at 3.21 and 2 at 3.31 Å), 2 Ge at 3.37 Å and 10 Ca at 3.48 to 4.26 Å", "In": "1 In at 2.81 Å and 8 Ca (2 at 3.21, 2 at 3.24 and 4 at 3.31 Å)", "Ge": "10 Ca (8 at 3.37 and 2 at 3.72 Å)"}, "lowest_mixture_of_other_formulas": [{"formula": "Ca2Ge", "space_group": "Pnma", "share_of_atoms": 0.375, "formation_energy_eV_per_atom": -0.723, "structure_is_from": "the Materials Project"}, {"formula": "Ca2In", "space_group": "Pnma", "share_of_atoms": 0.375, "formation_energy_eV_per_atom": -0.468, "structure_is_from": "the Materials Project"}, {"formula": "CaIn", "space_group": "I4/mmm", "share_of_atoms": 0.25, "formation_energy_eV_per_atom": -0.586, "structure_is_from": "the Materials Project"}], "energy_above_that_mixture_meV_per_atom": 116}, "structure": {"cell": {"a": 8.163, "c": 14.897}, "sites": [["Ca", "4c", 0, 0, 0], ["Ca", "16l", 0.176, 0.676, 0.1483], ["In", "8h", 0.3783, 0.8783, 0], ["Ge", "4a", 0, 0, 0.25]], "relaxed_in": "r²SCAN", "before_relaxation": {"source": "a guess, made by putting other elements into a known structure and scaling its cell", "space_group": "I4/mcm", "cell": {"a": 8.134, "c": 14.952}, "sites": [["Ca", "4c", 0, 0, 0], ["Ca", "16l", 0.1775, 0.6775, 0.1376], ["In", "8h", 0.3883, 0.8883, 0], ["Ge", "4a", 0, 0, 0.25]]}}, "notes_on_the_results": {"notes": ["DFT reaches this structure both by itself and after a learned potential has taken the relaxation's first steps. No distortion of lower symmetry was looked for, except any that an order of spins or orbitals brings, so the crystal may be unstable against one.", "The magnetic order is undecided, since the lowest states are too close to rank with confidence. Only some starts reach its moments, and DFT often gives such a metal moments that the real one lacks, so this one's may not be real."]}, "run_times": {"relaxation_and_ground_state": ["The learned potential PET-MAD, first guess at the structure, which DFT may not use (16 atoms): 15 s on 4 vCPUs (AMD EPYC).", "r²SCAN single point, 7 runs (16 atoms): from 13 s (75 k-points, light settings) to 38 s (75 k-points, spin-polarised, light settings) on 4 vCPUs (AMD EPYC), summing to 2.9 min.", "r²SCAN single point, 6 runs: from 14 s (16 atoms, 200 k-points) to 66 s (32 atoms, 100 k-points, spin-polarised) on 16 vCPUs (AMD EPYC), summing to 3.0 min.", "r²SCAN relaxation, 2 runs (spin-polarised): 25 s (16 atoms, 75 k-points, 4 steps) and 2.7 min (32 atoms, 100 k-points, 7 steps) on 16 vCPUs.", "r²SCAN relaxation (16 atoms, 32 k-points, 5 steps): 29 s on 4 vCPUs (AMD EPYC).", "r²SCAN single point with band energies (32 atoms, 100 k-points, bands at 43 k-points, spin-polarised): 2.0 min on 16 vCPUs (AMD EPYC).", "Together these used 2.4 vCPU-hours."]}}